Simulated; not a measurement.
{"formula": "NpPu4O10", "space_group": "I4/m", "property": "Bader charges", "method": {"name": "r²SCAN+U (U = 1 eV on Np and 1 eV on Pu), with Bader's analysis of the density", "program": "our DFT code", "known_error": "In our tests on over 100 crystals, our DFT code's and VASP's mean charges of an element differed by 0.01 e in the median, and by about 0.3 e at most, in perchlorates, where our DFT code's match a calculation with all the electrons."}, "notes": ["A Bader charge is not an oxidation state: in a salt it's usually smaller, and in an alloy it also counts how the atoms share the space.", "Our own script averages the atoms' charges, and gives any maximum of the density on a bond between two like atoms of a non-metal or metalloid to those atoms.", "The values leave out spin–orbit coupling.", "The remaining notes are on the crystal's structure and ground state.", "The ground state's moments on neptunium and plutonium are the spins alone, without the orbital moments that spin–orbit coupling brings. The real moments on neptunium and plutonium, and their order, may be quite different, or they may vanish.", "r²SCAN+U can choose the wrong magnetic order, or give one to a crystal that really has none."], "caution": "The crystal's structure or ground state is in some doubt; see the notes after the results.", "values": {"mean_charges_e": {"Np": 2.57, "Pu": 2.51, "O": -1.26}, "mean_basin_volumes_Å3": {"Np": 15.5, "Pu": 15.3, "O": 12.2}}, "structure": {"cell": {"a": 8.563, "c": 5.413}, "sites": [["Np", "2a", 0, 0, 0], ["Pu", "8h", 0.1992, 0.4001, 0], ["O", "4d", 0, 0.5, 0.25], ["O", "16i", 0.0993, 0.201, 0.2496]], "relaxed_in": "r²SCAN+U (U = 1 eV on Np and 1 eV on Pu)", "starting_structure": "a guess, made by putting other elements into another crystal's structure, and relaxing or resizing it with learned potentials"}, "ground_state": {"method": "r²SCAN+U", "program": "our DFT code", "energy_above_hull_meV_per_atom": 0, "magnetic_order": "ferromagnetic"}, "notes_on_the_results": {"notes": ["The remaining notes are on the crystal's structure and ground state.", "An order of the f orbitals shifts atoms by up to 0.02 Å, which is averaged out in the structure that is given."]}, "run_times": {"this_property": ["Our DFT code, r²SCAN+U single point with Bader charges (15 atoms, 180 k-points, spin-polarised): 34 s on 16 vCPUs (AMD EPYC)."]}}